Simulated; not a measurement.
{"formula": "Fe10O11F9", "space_group": "Pm", "property": "effective masses", "method": {"name": "r²SCAN+U without spin–orbit coupling or phonons, as the bare bands' conductivity masses, averaged over each edge's carriers at 300 K", "program": "The DFT code and BoltzTraP2 26.3.1"}, "notes": ["A carrier's mass is the harmonic mean over directions.", "The distance to the next band is the least at one k-point, among the states within 0.1 eV of the edge.", "A density-of-states mass is that of one band with both spins which would hold as many carriers.", "The moments are held in their order, which a real crystal may have lost at 300 K. Another order, even of nearly the same energy, can halve or double a heavy mass.", "These masses can depend strongly on the U, and with the same U two codes differed by a quarter in one of our tests. Real carriers in such a crystal may hop as small polarons, which are left out.", "Coordinates of k are in the reciprocal axes of the conventional cell.", "The remaining notes are on the crystal's structure and ground state.", "In our tests on oxides, the gap in r²SCAN with a U missed measured ones by 0.5 eV on average, and was about as often too wide as too narrow.", "r²SCAN+U can choose the wrong magnetic order, or give one to a crystal that really has none."], "caution": "Some of these results are doubtful; see the notes after them.", "structure": {"cell": {"a": 4.651, "b": 15.074, "c": 4.684, "beta": 92.37}, "sites": [["Fe", "1a", 0, 0, 0], ["Fe", "1b", 0.4528, 0.5, 0.4897], ["Fe", "2c", 0.4142, 0.1022, 0.5062], ["Fe", "2c", 0.4113, 0.3081, 0.5136], ["Fe", "2c", 0.9514, 0.3964, 0.9842], ["Fe", "2c", 1.0004, 0.1995, 0.0018], ["O", "1a", 0.2644, 0, 0.3104], ["O", "2c", 0.1441, 0.302, 0.8062], ["O", "2c", 0.1566, 0.1004, 0.8069], ["O", "2c", 0.2495, 0.4083, 0.2996], ["O", "2c", 0.2632, 0.204, 0.3128], ["O", "2c", 0.6421, 0.4072, 0.6842], ["F", "1a", 0.6586, 0, 0.7065], ["F", "1b", 0.1429, 0.5, 0.7999], ["F", "1b", 0.7532, 0.5, 0.1791], ["F", "2c", 0.655, 0.202, 0.7091], ["F", "2c", 0.7516, 0.3006, 0.1968], ["F", "2c", 0.7611, 0.1009, 0.2018]], "relaxed_in": "r²SCAN+U (U = 2.5 eV on Fe)", "starting_structure": "a calculated one from the Materials Project"}, "values": {"electron_mass_mₑ": 4.1, "electron_masses_by_direction_mₑ": {"along [101]": 1.6, "along b": 16, "along [10−1]": 18}, "electron_density_of_states_mass_mₑ": 3.9, "effective_density_of_conduction_states_at_300_K_per_cm3": 2e+20, "conduction_bottom_at": "near k = (0.17, 0.5, 0.17)", "distance_to_the_next_conduction_band_of_its_spin_eV": 1.49, "distance_to_the_conduction_bottom_of_the_other_spin_eV": 1.37, "hole_mass_mₑ": 2.9, "hole_masses_by_direction_mₑ": {"along [101]": 1.1, "along b": 14, "along [10−1]": 16}, "hole_density_of_states_mass_mₑ": 4.4, "effective_density_of_valence_states_at_300_K_per_cm3": 2.3e+20, "valence_top_at": "near k = (0.27, 0.04, 0.27)", "distance_to_the_next_valence_band_of_its_spin_eV": 0.02, "distance_to_the_valence_top_of_the_other_spin_eV": 0.05}, "ground_state": {"method": "r²SCAN+U", "program": "dft", "energy_above_hull_meV_per_atom": 34, "magnetic_order": "ferrimagnetic", "kind_of_order_is_decided_in_this_method": false}, "notes_on_the_results": {"notes": ["The gap of these bands, 0.91 eV, is well under HSE06's, 1.90, but HSE06 can overstate the gaps of such compounds, so either may be the nearer.", "The remaining notes are on the crystal's structure and ground state.", "The magnetic order is undecided, since the lowest states are too close to rank with confidence.", "The gap depends on the order: in r²SCAN+U and on the same k-points, another state, with opposed spins and no net moment, has a gap that is 0.18 eV wider."], "on_the_method": {"known_error": "We have no test on magnets or on bands as narrow as its electrons', whose masses depend strongly on the functional and the U, and whose real carriers often hop as small polarons."}}, "run_times": {"this_property": ["r²SCAN+U single point with band energies, 6 runs (30 atoms, 120 k-points, spin-polarised): from 43 s (bands at 2 k-points) to 5.7 min (bands at 320 k-points) on 16 vCPUs (Intel Xeon), summing to 23 min.", "BoltzTraP2, band interpolation and Boltzmann transport (30 atoms, 12 bands, 576 irreducible k-points): 6 s on 4 vCPUs (Intel Xeon).", "Together these used 6.2 vCPU-hours."]}}